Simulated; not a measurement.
{"formula": "K2Fe3(P2O7)2·2H2O", "space_group": "P2_1/c", "property": "electric field gradients and quadrupole couplings", "method": {"name": "r²SCAN+U (U = 2.5 eV on Fe)", "program": "dft", "known_error": "In our tests on 74 crystals, none a known magnet or with a U, 83 quadrupole couplings lay typically 10% from the measured ones, but small ones can be far off, and in four salts with nearly degenerate d orbitals Fe's Mössbauer splittings were mostly 1.6 to 3 times too large."}, "notes": ["The gradients are for atoms at rest. Vzz is the tensor's principal value of largest size. A coupling is the size of eQVzz/h, for the isotope's tabulated quadrupole moment Q (Stone, IAEA, INDC(NDS)-0833, 2021). A site's number counts its element's sites in the structure's order.", "The gradients are those of the magnetic state, whose order, uneven filling of the orbitals or slight distortion can give a site a gradient or an asymmetry that the structure's symmetry forbids. Where it makes a site's atoms differ, the largest is given. An NQR line leaves out the hyperfine field of that order, which would split it.", "Our tests had no ²H. Where water or a CH₃, NH₃ or NH₄ group turns, a measured coupling is an average, and can be far smaller.", "The remaining notes are on the crystal's structure and ground state.", "In our tests on oxides, the gap in r²SCAN with a U missed measured ones by 0.5 eV on average, and was about as often too wide as too narrow.", "r²SCAN+U can choose the wrong magnetic order, or give one to a crystal that really has none."], "caution": "The crystal's structure or ground state is in some doubt; see the notes after the results.", "values": {"sites": {"K": {"Vzz_1e21_V_per_m2": 0.96, "asymmetry": 0.52, "Vzz_axis": "at 65° to its shortest bond (to O)", "isotope": "39K", "quadrupole_coupling_size_MHz": 1.41, "highest_NQR_line_MHz": 0.734}, "Fe1": {"Vzz_1e21_V_per_m2": 23.1, "asymmetry": 0.08}, "Fe2": {"Vzz_1e21_V_per_m2": 16.8, "asymmetry": 0.2}, "H1": {"Vzz_1e21_V_per_m2": 3.23, "asymmetry": 0.12, "isotope": "2H", "quadrupole_coupling_size_MHz": 0.223, "highest_NQR_line_MHz": 0.174}, "H2": {"Vzz_1e21_V_per_m2": 3.29, "asymmetry": 0.14, "isotope": "2H", "quadrupole_coupling_size_MHz": 0.227, "highest_NQR_line_MHz": 0.178}, "P1": {"Vzz_1e21_V_per_m2": 6.05, "asymmetry": 0.13}, "P2": {"Vzz_1e21_V_per_m2": 6.95, "asymmetry": 0.29}, "O1": {"Vzz_1e21_V_per_m2": 9.03, "asymmetry": 0.47, "isotope": "17O", "quadrupole_coupling_size_MHz": 5.59, "highest_NQR_line_MHz": 1.61}, "O2": {"Vzz_1e21_V_per_m2": 8.28, "asymmetry": 0.8, "isotope": "17O", "quadrupole_coupling_size_MHz": 5.12, "highest_NQR_line_MHz": 1.4}, "O3": {"Vzz_1e21_V_per_m2": 8.74, "asymmetry": 0.31, "isotope": "17O", "quadrupole_coupling_size_MHz": 5.41, "highest_NQR_line_MHz": 1.59}, "O4": {"Vzz_1e21_V_per_m2": 9.05, "asymmetry": 0.48, "isotope": "17O", "quadrupole_coupling_size_MHz": 5.6, "highest_NQR_line_MHz": 1.61}, "O5": {"Vzz_1e21_V_per_m2": 12.5, "asymmetry": 0.53, "isotope": "17O", "quadrupole_coupling_size_MHz": 7.75, "highest_NQR_line_MHz": 2.21}, "O6": {"Vzz_1e21_V_per_m2": -13.2, "asymmetry": 0.7, "isotope": "17O", "quadrupole_coupling_size_MHz": 8.2, "highest_NQR_line_MHz": 2.28}, "O7": {"Vzz_1e21_V_per_m2": 8.53, "asymmetry": 0.34, "isotope": "17O", "quadrupole_coupling_size_MHz": 5.28, "highest_NQR_line_MHz": 1.55}, "O8": {"Vzz_1e21_V_per_m2": 7.98, "asymmetry": 0.13, "isotope": "17O", "quadrupole_coupling_size_MHz": 4.94, "highest_NQR_line_MHz": 1.48}}}, "structure": {"cell": {"a": 9.095, "b": 8.207, "c": 9.347, "beta": 97.94}, "sites": [["K", "4e", 0.4229, 0.2285, 0.0192], ["Fe", "2a", 0, 0, 0], ["Fe", "4e", 0.1388, 0.6427, 0.9981], ["H", "4e", 0.2193, 0.0362, 0.7298], ["H", "4e", 0.3806, 0.5045, 0.2078], ["P", "4e", 0.0988, 0.1988, 0.2896], ["P", "4e", 0.3041, 0.5638, 0.7319], ["O", "4e", 0.0078, 0.2039, 0.1404], ["O", "4e", 0.0353, 0.079, 0.389], ["O", "4e", 0.1344, 0.1366, 0.8601], ["O", "4e", 0.1848, 0.6254, 0.6128], ["O", "4e", 0.2596, 0.1261, 0.2636], ["O", "4e", 0.2798, 0.4952, 0.1547], ["O", "4e", 0.3053, 0.6526, 0.8747], ["O", "4e", 0.4553, 0.5493, 0.6849]], "relaxed_in": "r²SCAN+U (U = 2.5 eV on Fe)", "starting_structure": "a measured one from the Crystallography Open Database"}, "ground_state": {"method": "r²SCAN+U", "program": "dft", "energy_above_hull_meV_per_atom": 0, "magnetic_order": "antiferromagnetic"}, "notes_on_the_results": {"notes": ["The remaining notes are on the crystal's structure and ground state.", "The electrons with a U may settle in several states, and this is the lowest that a search found in this cell."]}, "run_times": {"this_property": ["r²SCAN+U single point with electric field gradients (58 atoms, 54 k-points, spin-polarised): 2.0 min on 16 vCPUs (AMD EPYC)."]}}